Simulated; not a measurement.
{"molecule": "ZrBr3", "what": "How zirconium tribromide ionises, takes up an electron and breaks into ions, in the gas", "formula": "Br3Zr", "about": "Each species is calculated as one molecule in vacuum, in its lowest form found. Molecules are chosen to fill series, and some have never been made.", "series": ["The ions of MBr3, in the gas", "The ions of ZrBr2X, in the gas", "The ions of ZrX3, in the gas", "The ions of ZrCl₃₋ₙBrₙ, in the gas", "The ions of ZrBrₙ, in the gas", "Ions by the loss of Br from MBr3, in the gas", "Ions by the loss of Br from ZrBr2X, in the gas", "Ions by the loss of X from ZrBr2X, in the gas", "Ions by the loss of X from ZrX3, in the gas", "Ions by the loss of Br from ZrCl₃₋ₙBrₙ, in the gas", "Ions by the loss of Br from ZrBrₙ, in the gas"], "method": {"program": "PySCF 2.15.1, with density fitting. Our own code converges most of its orbitals, by direct minimisation, moves the atoms, and does some of its sums in a faster order.", "structures": "Relaxed in ωB97X-D3(BJ) and def2-TZVP (def2-SVP on C and H past 12 atoms), with core potentials beyond Kr, and with diffuse s and p functions for an anion. Differences of its forces gave the harmonic vibrations. Hirshfeld's charges and spins rest on spherical, spin-restricted Hartree–Fock atoms in their ground configurations, with fractional fillings.", "search": "A neutral's shapes, conformers and spins were searched with the learned potential OrbMol-v2, and then with DFT. Each ion was relaxed in its likely spins, first in def2-SVP, from the neutral's structure, from forms that the potential proposed and, with up to 8 atoms, from stretched and bent ones. It's the lowest form that any start reached, even if its bonds changed. Other isomers weren't searched for, and may lie lower.", "energies": "Differences of single points on those structures, with all electrons and scalar relativity (X2C), in x2c-TZVPPall with diffuse s, p and d functions (on H, x2c-TZVPall with a diffuse s). Each electronic state is the lowest found in ωB97X-D3(BJ), and the other methods start from it. Open shells are unrestricted, and so is a singlet where that was found to lower it. The main method is ωB97M-V, whose VV10 term is added after convergence, and B2GP-PLYP is a double hybrid. Each species has the spin that is lowest in ωB97M-V, unless all three other functionals put another lower. PBE0, and r²SCAN more so, tend to spread a hole or an extra electron too widely, which makes such ions too stable. An anion counts only if it holds its electron, in ωB97M-V and at its own structure, since the energy of one that doesn't depends on the basis.", "CCSD(T)": "On BHandHLYP's determinant of the same state, in x2c-QZVPPall with diffuse s to f functions (on H, x2c-TZVPPall with diffuse s and p). The empty orbitals are cut to the natural ones with fillings over about 10⁻⁴, and MP2 adds the rest. The valence is correlated, with the outer core of groups 1 to 12 and the filled d shell of groups 13 and 14. It isn't extrapolated to a complete basis.", "shared_terms": "Every method's value includes the same spin–orbit shift, from two-component X2C with Boettger's screening, in a split-valence basis, with 30% exact and 70% non-collinear Slater exchange, whose spin part is scaled where a transition metal's spin would otherwise change. In tests that scaling itself lowered a state by up to 0.14 eV (2% of an ionisation energy), and which states had it isn't recorded. The shift can also miss much of a degenerate level's lowering, which matters most in small radicals of heavy metals. Adiabatic values and thresholds are for 0 K, with the same unscaled zero-point energies. Vertical ones have none. An affinity is positive where the anion lies below the neutral.", "neutrals_whose_search_was_refined_in_PBE0-D3(BJ)_in_dft": ["ZrBr3", "ZrBr2"]}, "checks_against_measurements": ["On 24 measured vertical ionisation energies of transition metals' compounds (d⁰ and d¹⁰ halides and oxides, metallocenes and two carbonyls), ωB97M-V is off by a mean of 0.22 eV (2.3%), which passes the limit of 5% that was set beforehand, as do its trends. Its mean signed error is -0.7%, and its largest is 0.64 eV. Its differences between related molecules are 32% off, and 27 of the 30 that are clearly not zero have the right sign. The other methods' mean errors are PBE0-D3(BJ) 3.5% on 24, r²SCAN-D4 4.2% on 24, B2GP-PLYP-D3(BJ) 4.2% on 24, CCSD(T) 1.6% on 16.", "On 23 measured adiabatic ionisation energies of transition metals' compounds (small oxides, carbonyls, Cp compounds and three monofluorides), ωB97M-V is off by a mean of 0.22 eV (2.9%), which passes the limit of 5% that was set beforehand, as do its trends. It had no case like this one, so this counts as unchecked.", "On 36 measured adiabatic electron affinities of transition metals' compounds (mostly oxides and carbonyls, with only two halides), ωB97M-V is off by a mean of 0.20 eV (9.8%), which passes the limit of 12% that was set beforehand, as do its trends. It had no case like this one, so this counts as unchecked.", "On 14 measured vertical detachment energies (two thirds of them of metal halides' closed-shell anions), ωB97M-V is off by a mean of 0.13 eV (2.7%), but that is too few to judge. It gave no value for 1 more. Its mean signed error is -2.0%, and its largest is 0.22 eV. Its differences between related molecules are 17% off, and 5 of the 5 that are clearly not zero have the right sign. The other methods' mean errors are PBE0-D3(BJ) 11.1% on 14, r²SCAN-D4 15.0% on 14, B2GP-PLYP-D3(BJ) 5.4% on 14, CCSD(T) 1.2% on 14.", "On 16 measured thresholds of dissociative ionisation (of halomethanes, three hydrides and three carbonyls), ωB97M-V is off by a mean of 0.25 eV (2.1%), which passes the limit of 3% that was set beforehand, as do its trends. It had no case like this one, so this counts as unchecked.", "Vertical affinities and the other thresholds have no check of their own."], "check_of_the_search": "120 of these molecules, of up to 25 atoms, were drawn at random and calculated again from other starts, with twice the search. Of 63 main-group ones, 59 kept their ionisation energies and adiabatic affinity within 0.05 eV (about 0.5% of an ionisation energy), and in 1 a value changed by over 0.2 eV or only one search found the ion. Of 57 with a transition metal, 54 kept their ionisation energies and adiabatic affinity within 0.05 eV (about 0.5% of an ionisation energy), and in none a value changed by over 0.2 eV or only one search found the ion.", "check_in_a_second_code": "Psi4 1.11 repeated ωB97M-V's single points for 56 small molecules drawn at random, from its own first guess and with no search for the electronic state. Of 99 adiabatic ionisation energies and affinities, 88 agree within 0.02 eV (about 0.2% of an ionisation energy, or 1% of an affinity), and 9 differ by over 0.1 eV. In 8 of those Psi4's total energies are the higher, as they would be if it stopped in a higher state. The median difference is 0.3 meV. ", "doubts": ["Some of these results are doubtful; see the notes after them."], "ionisation": {"vertical_ionisation_energy": {"eV": {"ωB97M-V": 7.93, "PBE0-D3(BJ)": 7.83, "r²SCAN-D4": 7.77, "B2GP-PLYP-D3(BJ)": 7.77, "CCSD(T)": 7.85}, "agreement": "They agree on its sign, and span 0.16 eV (2% of ωB97M-V's).", "of_which_eV": {"spin–orbit": -0.01}}, "adiabatic_ionisation_energy": {"eV": {"ωB97M-V": 7.75, "PBE0-D3(BJ)": 7.62, "r²SCAN-D4": 7.59, "B2GP-PLYP-D3(BJ)": 7.59, "CCSD(T)": 7.7}, "agreement": "They agree on its sign, and span 0.16 eV (2% of ωB97M-V's).", "of_which_eV": {"zero-point": 0.01, "spin–orbit": 0.0}}, "the_ion's_relaxation_from_the_neutral's_structure_in_ωB97M-V_eV": -0.19, "the_orbital_that_is_emptied_in_ωB97M-V": {"percent_on": {"Zr 4d": 73, "Zr 5s": 21, "beyond the free atoms' filled and partly filled shells": 5}, "rms_radius_Å": 1.5, "without_that_electron_it_is_a": "singlet"}}, "attachment": {"vertical_electron_affinity": {"eV": {"ωB97M-V": 1.39, "PBE0-D3(BJ)": 1.27, "r²SCAN-D4": 1.24, "B2GP-PLYP-D3(BJ)": 1.26, "CCSD(T)": 1.44}, "agreement": "They agree on its sign, and span 0.20 eV (14% of ωB97M-V's).", "of_which_eV": {"spin–orbit": 0.0}}, "adiabatic_electron_affinity": {"eV": {"ωB97M-V": 1.55, "PBE0-D3(BJ)": 1.52, "r²SCAN-D4": 1.48, "B2GP-PLYP-D3(BJ)": 1.41, "CCSD(T)": 1.48}, "agreement": "They agree on its sign, and span 0.14 eV (9% of ωB97M-V's).", "of_which_eV": {"zero-point": 0.02, "spin–orbit": 0.0}}, "anion's_vertical_detachment_energy": {"eV": {"ωB97M-V": 1.8, "PBE0-D3(BJ)": 1.79, "r²SCAN-D4": 1.72, "B2GP-PLYP-D3(BJ)": 1.67, "CCSD(T)": 1.73}, "agreement": "They agree on its sign, and span 0.13 eV (7% of ωB97M-V's).", "of_which_eV": {"spin–orbit": -0.01}}, "the_ion's_relaxation_from_the_neutral's_structure_in_ωB97M-V_eV": -0.15, "the_extra_electron's_orbital_in_the_relaxed_anion_in_ωB97M-V": {"percent_on": {"Zr 4d": 83, "Br 4p": 11, "beyond the free atoms' filled and partly filled shells": 6}, "rms_radius_Å": 1.6, "without_that_electron_it_is_a": "doublet"}}, "breaking": {"a_threshold_is": "The least energy that an electron has to bring, for two parts at rest in their lowest forms. An ion can appear later than that, since no barrier or rate of breaking is calculated, and attachment happens only at the molecule's resonances, which aren't calculated either. A negative threshold means that the step gives out energy. To break a bond into neutrals or an ion pair, an electron usually has to excite the molecule first, which can take several eV more than the energy given. Only the breaks that are listed were calculated, and another, such as one within a ligand or the loss of H2 or HX, may need less.", "breaks": [{"parts": [{"species": "ZrBr2", "name": "zirconium dibromide", "spins": {"ZrBr2": "triplet", "ZrBr2⁺": "doublet", "ZrBr2⁻": "doublet"}, "in_ωB97M-V_eV": {"adiabatic ionisation energy": 7.15, "adiabatic electron affinity": 1.64}}, {"species": "Br", "name": "bromine atom", "spins": {"Br": "doublet", "Br⁺": "triplet", "Br⁻": "singlet"}, "in_ωB97M-V_eV": {"adiabatic ionisation energy": 11.71, "adiabatic electron affinity": 3.23}}], "thresholds": [{"bond dissociation energy at 0 K": "ZrBr3 → ZrBr2 + Br", "eV": {"ωB97M-V": 4.48, "PBE0-D3(BJ)": 4.54, "r²SCAN-D4": 4.62, "B2GP-PLYP-D3(BJ)": 4.64, "CCSD(T)": 4.57}, "agreement": "They agree on its sign, and span 0.16 eV (4% of ωB97M-V's).", "of_which_eV": {"zero-point": -0.03, "spin–orbit": -0.16}}, {"dissociative ionisation": "e⁻ + ZrBr3 → ZrBr2⁺ + Br + 2 e⁻", "eV": {"ωB97M-V": 11.63, "PBE0-D3(BJ)": 11.66, "r²SCAN-D4": 11.72, "B2GP-PLYP-D3(BJ)": 11.75, "CCSD(T)": 11.75}, "agreement": "They agree on its sign, and span 0.12 eV (1% of ωB97M-V's).", "of_which_eV": {"zero-point": -0.02, "spin–orbit": -0.15}, "dissociation_energy_of_ZrBr3⁺_into_these_in_ωB97M-V_eV": 3.88}, {"dissociative ionisation": "e⁻ + ZrBr3 → ZrBr2 + Br⁺ + 2 e⁻", "eV": {"ωB97M-V": 16.19, "PBE0-D3(BJ)": 16.29, "r²SCAN-D4": 16.43, "B2GP-PLYP-D3(BJ)": 16.31, "CCSD(T)": 16.25}, "agreement": "They agree on its sign, and span 0.24 eV (1% of ωB97M-V's).", "of_which_eV": {"zero-point": -0.03, "spin–orbit": -0.21}, "dissociation_energy_of_ZrBr3⁺_into_these_in_ωB97M-V_eV": 8.44}, {"dissociative attachment": "e⁻ + ZrBr3 → ZrBr2⁻ + Br", "eV": {"ωB97M-V": 2.84, "PBE0-D3(BJ)": 3.2, "r²SCAN-D4": 3.43, "B2GP-PLYP-D3(BJ)": 3.11, "CCSD(T)": 2.92}, "agreement": "They agree on its sign, and span 0.59 eV (21% of ωB97M-V's).", "of_which_eV": {"zero-point": -0.03, "spin–orbit": -0.18}, "dissociation_energy_of_ZrBr3⁻_into_these_in_ωB97M-V_eV": 4.39}, {"dissociative attachment": "e⁻ + ZrBr3 → ZrBr2 + Br⁻", "eV": {"ωB97M-V": 1.25, "PBE0-D3(BJ)": 1.28, "r²SCAN-D4": 1.29, "B2GP-PLYP-D3(BJ)": 1.41, "CCSD(T)": 1.31}, "agreement": "They agree on its sign, and span 0.16 eV (13% of ωB97M-V's).", "of_which_eV": {"zero-point": -0.03, "spin–orbit": 0.0}, "dissociation_energy_of_ZrBr3⁻_into_these_in_ωB97M-V_eV": 2.8}, {"ion pair": "e⁻ + ZrBr3 → ZrBr2⁺ + Br⁻ + e⁻", "eV": {"ωB97M-V": 8.4, "PBE0-D3(BJ)": 8.4, "r²SCAN-D4": 8.39, "B2GP-PLYP-D3(BJ)": 8.52, "CCSD(T)": 8.49}, "agreement": "They agree on its sign, and span 0.13 eV (2% of ωB97M-V's).", "of_which_eV": {"zero-point": -0.02, "spin–orbit": 0.0}}]}], "notes": ["In ωB97M-V the lowest dissociative ionisation here is e⁻ + ZrBr3 → ZrBr2⁺ + Br + 2 e⁻, at 11.63 eV. It's the lowest in the other methods too.", "In ωB97M-V the lowest dissociative attachment here is e⁻ + ZrBr3 → ZrBr2 + Br⁻, at 1.25 eV. It's the lowest in the other methods too."]}, "structures": [{"species": "ZrBr3", "spin": "doublet", "⟨S²⟩_in_ωB97M-V": 0.75, "in_ωB97X-D3(BJ)": {"parts": [{"part": "Zr", "count": 1, "Hirshfeld_charge_e": 0.48, "Hirshfeld_spin": 0.96}, {"part": "Br", "count": 3, "distances_Å": {"Zr–Br": 2.47}, "Hirshfeld_charge_e": -0.16, "Hirshfeld_spin": 0.01}], "angles_degrees": {"Br–Zr–Br": [120]}, "zero_point_energy_eV": 0.066, "harmonic_wavenumbers_cm⁻¹": "46 56 57 230 334 334", "atoms_Å": "Zr 0.000 0.000 0.000; Br -0.444 1.227 -2.097; Br -1.760 -0.168 1.725; Br 2.204 -1.051 0.373"}}, {"species": "ZrBr3⁺", "spin": "singlet", "spins_relaxed": ["singlet", "triplet"], "starts_relaxed": {"by the learned potential": 22, "by DFT": 8}, "in_ωB97X-D3(BJ)": {"parts": [{"part": "Zr", "count": 1, "Hirshfeld_charge_e": 0.9}, {"part": "Br", "count": 3, "distances_Å": {"Zr–Br": 2.39}, "Hirshfeld_charge_e": 0.03}], "angles_degrees": {"Br–Zr–Br": [110, 111]}, "zero_point_energy_eV": 0.079, "harmonic_wavenumbers_cm⁻¹": "64 74 74 307 373 373", "atoms_Å": "Zr 0.000 0.000 0.000; Br -0.163 1.780 -1.586; Br -1.336 0.485 1.921; Br 2.277 -0.346 0.640"}}, {"species": "ZrBr3⁻", "spin": "triplet", "⟨S²⟩_in_ωB97M-V": 2.0, "spins_relaxed": ["singlet", "triplet"], "electronic_energies_of_other_low_spins_over_this_one_eV": {"singlet": {"ωB97M-V": 0.02, "PBE0-D3(BJ)": 0.11, "r²SCAN-D4": 0.07, "B2GP-PLYP-D3(BJ)": 0.03, "note": "This is a mixture of spins (⟨S²⟩ is 0.50 in ωB97M-V), so the pure singlet's gap may differ much."}}, "starts_relaxed": {"by the learned potential": 36, "by DFT": 14}, "in_ωB97X-D3(BJ)": {"parts": [{"part": "Zr", "count": 1, "Hirshfeld_charge_e": 0.09, "Hirshfeld_spin": 1.81}, {"part": "Br", "count": 1, "distances_Å": {"Zr–Br": 2.604}, "Hirshfeld_charge_e": -0.39, "Hirshfeld_spin": 0.09}, {"part": "Br", "count": 1, "distances_Å": {"Zr–Br": 2.571}, "Hirshfeld_charge_e": -0.34, "Hirshfeld_spin": 0.04}, {"part": "Br", "count": 1, "distances_Å": {"Zr–Br": 2.59}, "Hirshfeld_charge_e": -0.37, "Hirshfeld_spin": 0.07}], "angles_degrees": {"Br–Zr–Br": [109, 120, 131]}, "zero_point_energy_eV": 0.049, "harmonic_wavenumbers_cm⁻¹": "10 46 49 184 228 269", "atoms_Å": "Zr 0.000 0.000 0.000; Br -0.320 1.264 -2.254; Br -1.915 -0.073 1.714; Br 2.393 -0.988 0.093"}}], "notes_on_the_results": {"doubts": ["The singlet of ZrBr3⁻ lies too close to its triplet to be sure of its spin.", "The methods disagree on the spin of ZrBr2⁻: the quartet is lower in PBE0-D3(BJ) and r²SCAN-D4, by up to 0.22 eV. The relaxed ZrBr2⁻ is taken as the doublet in every method.", "In ωB97M-V, ZrBr3⁻ at the neutral's structure is a mixture of spins (⟨S²⟩ is 0.15, against 0.00 for a pure singlet), and no energy is corrected for that."]}, "run_times": ["ωB97X-D3(BJ) relaxations of a neutral species, with its vibrations, and its single points in four functionals and with spin–orbit coupling, and its ions at that structure, its Hartree–Fock orbitals and its dipole in small fields, in PySCF (4 atoms): 892 s on 8 vCPUs (AMD EPYC).", "CCSD(T) in a quadruple-zeta basis, in PySCF, 6 runs (4 atoms): 103 to 673 s each on 16 vCPUs (AMD EPYC, Intel Xeon).", "search over the ions' shapes, conformers and spins, with the learned potential OrbMol-v2, 2 runs (3 to 4 atoms): 16 to 19 s each on 4 vCPUs (AMD EPYC, Intel Xeon).", "ωB97X-D3(BJ) relaxations of a cation, with its vibrations, and its single points in four functionals and with spin–orbit coupling, in PySCF (4 atoms): 656 s on 8 vCPUs (AMD EPYC).", "ωB97X-D3(BJ) relaxations of an anion, with its vibrations, and its single points in four functionals and with spin–orbit coupling, in PySCF (4 atoms): 1,497 s on 8 vCPUs (Intel Xeon).", "ωB97X-D3(BJ) relaxations of a neutral species, with its vibrations, and its single points in four functionals and with spin–orbit coupling, and its ions at that structure, its Hartree–Fock orbitals and its dipole in small fields, in PySCF, 2 runs (1 to 3 atoms): 18 to 858 s each on 4 vCPUs (AMD EPYC).", "CCSD(T) in a quadruple-zeta basis, in PySCF, 3 runs (3 atoms): 190 to 982 s each on 8 vCPUs (AMD EPYC).", "ωB97X-D3(BJ) relaxations of a cation, with its vibrations, and its single points in four functionals and with spin–orbit coupling, in PySCF, 2 runs (1 to 3 atoms): 17 to 801 s each on 4 vCPUs (AMD EPYC).", "ωB97X-D3(BJ) relaxations of an anion, with its vibrations, and its single points in four functionals and with spin–orbit coupling, in PySCF, 2 runs (1 to 3 atoms): 22 to 1,510 s each on 4 vCPUs (AMD EPYC).", "CCSD(T) in a quadruple-zeta basis, in PySCF, 3 runs (1 atoms): 13 to 16 s each on 4 vCPUs (AMD EPYC).", "a repeat of two charges' ωB97M-V single points, for the orbital between them, in PySCF (4 atoms): 58 s on 8 vCPUs (Intel Xeon)."]}